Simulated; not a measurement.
{"formula": "Rb3NaMn2Br9", "space_group": "P-3m1", "property": "band gap", "method": {"name": "HSE06, without phonons or spin–orbit coupling", "program": "dft", "known_error": "In our tests HSE06 and r²SCAN disagreed on which magnets are half-metals, as on Co₂MnSi and Co₂FeSi, and we have no test of one spin's gap against measurement."}, "notes": ["HSE06 exaggerates a metal's splitting of the spins, and can make a half-metal of one that really has no such gap, or no moments.", "The calculation keeps the crystal's symmetry, so it could miss a gap that needs orbitals or charges to order, or atoms to pair.", "The remaining notes are on the crystal's structure and ground state.", "r²SCAN+U+rVV10 can choose the wrong magnetic order, or give one to a crystal that really has none."], "caution": "The crystal's structure or ground state is in some doubt; see the notes after the results.", "structure": {"cell": {"a": 7.528, "c": 9.319}, "sites": [["Rb", "1a", 0, 0, 0], ["Rb", "2d", "1/3", "2/3", 0.341], ["Na", "1b", 0, 0, 0.5], ["Mn", "2d", "1/3", "2/3", 0.8322], ["Br", "3e", 0.5, 0, 0], ["Br", "6i", 0.1709, 0.8291, 0.6806]], "relaxed_in": "r²SCAN+U+rVV10 (U = 1.7 eV on Mn)", "starting_structure": "a calculated one from the Alexandria database"}, "values": {"band_gap_eV": 0.0, "gap_of_one_spin_eV": 4.45, "sizes_of_the_largest_moments_within_atomic_spheres_μB": {"Mn": 4.3}}, "ground_state": {"method": "r²SCAN+U+rVV10", "program": "dft", "energy_above_hull_meV_per_atom": 31, "band_gap_eV": 0.0, "magnetic_order": "ferromagnetic", "kind_of_order_is_decided_in_this_method": false}, "notes_on_the_results": {"notes": ["It is a half-metal in HSE06: the minority spin has a gap of 4.45 eV, with the Fermi level about 0.8 eV above the gap's lower edge.", "In r²SCAN+U+rVV10 it is a half-metal too.", "The remaining notes are on the crystal's structure and ground state.", "The magnetic order is undecided, since the lowest states are too close to rank with confidence.", "The Mn ions lie on a symmetry axis and, by a rough count from the net moment, may have their d level partly filled, and no run started from a Jahn–Teller distortion that alternates from ion to ion. So r²SCAN+U+rVV10 could have missed a gap that needs such a distortion, or an order of the orbitals or charges.", "The ground state's Fermi level lies about 0.2 eV below a gap of about 3.0 eV, with 1 hole between them for every 15 atoms.", "The crystal comes out as a metal with its U, which suits insulators: a U favours moments, and an order of charges or orbitals that would open a gap can be missed."]}, "run_times": {"this_property": ["HSE06 single point with band energies (15 atoms, 36 k-points, bands at 3 k-points, spin-polarised): 91 s on 16 vCPUs (Intel Xeon).", "HSE06 single point with band energies (15 atoms, 36 k-points, bands at 3 k-points, spin-polarised): 51 s on 32 vCPUs (Intel Xeon).", "PBEsol+U single point, 2 runs (15 atoms, 9 k-points, spin-polarised): 8 to 12 s each on 4 vCPUs (Intel Xeon).", "PBEsol+U search for the lowest filling of the orbitals (15 atoms, 9 k-points, spin-polarised, light settings): 7 s on 4 vCPUs (Intel Xeon).", "Together these used 53 vCPU-minutes."]}}